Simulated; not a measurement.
{"material": "LaS on CdTe(001)", "family": "metallic compounds on III–V and II–VI semiconductors", "design": {"semiconductor": "CdTe", "face": "(001)", "contact": "LaS"}, "name": "LaS on CdTe(001)", "semiconductor": "CdTe", "semiconductor_face": "(001)", "contact": "LaS", "contact_structure": "relaxed from COD 1539531", "contact_space_group": "Fm-3m", "spin": "none, so any magnetic order is left out", "terminating_element": null, "segregated_element": null, "method": "Periodic cells of alternating semiconductor and contact, each with two interfaces and its own orientation of the contact, which takes the strain. The learned potential PET-MAD chose each cell's endings and arrangement. Our DFT code then relaxed all but the semiconductor's middle in r²SCAN (PAW, 480 eV). A barrier joins r²SCAN's Fermi level to the bulk's HSE06 band edges through the electrostatic potential in that middle, with spin–orbit coupling in the valence edge. It and the interface energy are means of the cell's two interfaces. The interface energy is against the bulk semiconductor and the strained contact, whose strain energy is the learned potential's, at the chemical potentials given, and against the pure element for any added atoms. A relaxation has settled once its forces are under 0.12 eV/Å and the next step promises under 0.03 eV, or once they are under 0.35 eV/Å and two steps have gained under 0.03 eV.", "check_against_measurements": {"summary": "This method failed its comparison with measurements on such contacts. Against 47 published barriers of cleanly laid contacts on III–V crystals, nearly all pure metals and two on an antimony-covered face, it was 0.30 eV off (root mean square), and 0.19 eV too low on average. The difference between two contacts on one crystal was 0.22 eV off, which is worse than the 0.17 eV of predicting none, though the difference between two semiconductors under one metal did beat that. These compounds, the ordered alloys and interface energies are unchecked. So these values are this method's, and aren't known to be a real contact's.", "properties": {}}, "notes": ["every interface is clean and at 0 K; the search lets the outer 3 to 4 Å of each crystal mix, which for a reactive metal can take up most or all of the contact, as that may be only 11 Å thick", "the search is short and can miss the lowest arrangement, and the barriers have no image lowering or band bending", "the k-mesh is shifted to leave out the zone's centre, so states at a band's very edge aren't sampled; a negative barrier means that the Fermi level lies in the band, and its size is rough", "VASP supplied the band edges' small steps from the k-mesh to the true extrema, and the spin–orbit shift", "the comparison with measurements above has no II–VI crystal; in a separate one, electron barriers on ZnS, ZnTe and CdTe were nearly 0.4 eV too low"], "caution": "Some of these results are doubtful; see the notes after them.", "electron_barrier_eV": 0.24, "hole_barrier_eV": 1.0, "hse06_band_gap_eV": 1.24, "interface_energy_J_per_m2": -0.05, "values_are": "means over the cells", "cells_without_a_result": 0, "barrier_standard_error_eV": 0.14, "barrier_standard_error_is": "from the difference between a cell's two interfaces", "chemical_potentials_against_the_elements_eV": {"Cd": -0.57, "Te": -0.57, "La": -2.44, "S": -2.44}, "cells": [{"contact_face": "(100)", "contact_strains_percent": [-0.3, -0.3], "area_angstrom2": 86.1, "formula": "Cd28La22S24Te34", "electron_barrier_eV": 0.24, "hole_barrier_eV": 1.0, "interface_energy_J_per_m2": -0.05, "rough_electron_barriers_at_the_semiconductors_upper_and_lower_faces_from_the_field_in_its_middle_eV": [0.1, 0.38], "k_mesh": [4, 4, 1], "largest_force_eV_per_angstrom": 0.037, "relaxation_settled": true, "thickest_mixed_layer_angstrom": 1.7, "contact_atoms": 46, "contact_atoms_over_3.6_angstrom_from_the_semiconductors": 34, "structure_from_the_learned_potential": {"lattice_angstrom": [[9.278, 0.0, 0.0], [0.0, 9.278, 0.0], [1.911, 2.393, 41.417]], "species": ["S", "S", "S", "S", "S", "La", "La", "La", "La", "La", "S", "S", "S", "S", "Te", "La", "La", "La", "La", "Te", "Te", "Te", "Te", "Cd", "Cd", "Cd", "Cd", "Te", "Te", "Te", "Te", "Cd", "Cd", "Cd", "Cd", "Te", "Te", "Te", "Te", "Cd", "Cd", "Cd", "Cd", "Te", "Te", "Te", "Te", "Cd", "Cd", "Cd", "Cd", "Te", "Te", "Te", "Te", "Cd", "Cd", "Cd", "Cd", "Te", "Te", "Te", "Te", "Cd", "Cd", "Cd", "Cd", "Te", "Te", "Te", "Te", "Cd", "Cd", "Cd", "Cd", "Te", "Te", "Te", "Te", "La", "La", "La", "La", "S", "S", "S", "Te", "S", "S", "La", "La", "La", "La", "S", "S", "S", "S", "S", "La", "La", "La", "La", "La", "S", "S", "S", "S", "S"], "cartesian_positions_angstrom": [[5.019, 2.852, -17.732], [8.682, 4.729, -17.645], [1.281, 1.018, -17.703], [3.097, 6.592, -17.726], [6.839, 8.404, -17.68], [4.065, 0.083, -17.655], [2.21, 3.792, -17.616], [0.34, 7.522, -17.586], [5.878, 5.633, -17.516], [7.777, 1.922, -17.549], [2.551, 3.664, -14.895], [5.442, 5.709, -14.722], [7.792, 1.755, -14.732], [0.418, 7.821, -14.732], [4.147, 0.112, -14.489], [7.006, 7.964, -13.856], [2.721, 6.412, -13.812], [1.233, 1.424, -13.765], [5.463, 3.039, -13.531], [7.184, 5.085, -11.659], [2.582, 4.139, -11.504], [2.137, 8.757, -11.393], [6.784, 0.581, -11.378], [0.119, 4.605, -9.89], [4.918, 4.688, -9.841], [4.465, 0.031, -9.769], [9.125, 9.247, -9.74], [0.036, 2.327, -8.209], [4.633, 6.965, -8.204], [9.246, 6.896, -8.198], [4.671, 2.374, -8.194], [6.992, 2.318, -6.551], [6.938, 6.952, -6.538], [2.355, 2.33, -6.545], [2.3, 6.953, -6.559], [6.959, 4.639, -4.92], [6.959, 9.278, -4.92], [2.32, 4.639, -4.92], [2.32, 9.278, -4.92], [0.0, 0.0, -3.28], [0.0, 4.639, -3.28], [4.639, 0.0, -3.28], [4.639, 4.639, -3.28], [0.0, 2.32, -1.64], [0.0, 6.959, -1.64], [4.639, 2.32, -1.64], [4.639, 6.959, -1.64], [2.32, 6.959, 0.0], [2.32, 2.32, 0.0], [6.959, 6.959, 0.0], [6.959, 2.32, 0.0], [2.32, 9.278, 1.64], [2.32, 4.639, 1.64], [6.959, 9.278, 1.64], [6.959, 4.639, 1.64], [4.639, 4.639, 3.28], [4.639, 0.0, 3.28], [9.278, 4.639, 3.28], [9.278, 0.0, 3.28], [4.639, 6.959, 4.92], [4.639, 2.32, 4.92], [9.278, 6.959, 4.92], [9.278, 2.32, 4.92], [6.965, 2.251, 6.557], [6.963, 7.027, 6.542], [2.319, 2.249, 6.546], [2.319, 7.024, 6.532], [2.263, 4.644, 8.086], [6.954, 4.648, 8.11], [2.328, 9.263, 8.273], [6.984, 9.264, 8.297], [4.593, 4.647, 9.62], [9.256, 4.735, 9.709], [4.649, 9.139, 9.902], [0.036, 9.195, 9.947], [4.617, 2.421, 11.452], [0.024, 2.449, 11.522], [4.629, 6.713, 11.594], [0.096, 6.85, 11.681], [2.374, 4.272, 13.255], [6.982, 4.516, 13.244], [4.566, 0.03, 13.701], [9.179, 0.098, 13.839], [6.893, 1.719, 14.472], [2.224, 1.649, 14.636], [0.097, 4.626, 14.792], [6.855, 7.38, 14.934], [4.691, 4.309, 14.951], [2.646, 7.73, 15.019], [4.369, 6.36, 16.831], [5.941, 2.503, 16.978], [2.159, 0.49, 17.216], [0.413, 4.458, 17.449], [8.798, 1.684, 17.817], [4.879, 9.172, 17.817], [3.142, 3.366, 17.89], [6.854, 5.034, 17.931], [1.595, 7.004, 18.045], [5.041, 8.974, 20.633], [1.33, 7.119, 20.759], [6.9, 5.258, 20.694], [3.2, 3.411, 20.688], [8.737, 1.53, 20.648], [0.406, 4.322, 20.782], [5.97, 2.46, 20.765], [2.245, 0.628, 20.777], [7.81, 8.045, 20.904], [4.143, 6.197, 20.8]]}, "structure_relaxed_in_r2scan": {"lattice_angstrom": [[9.278, 0.0, 0.0], [0.0, 9.278, 0.0], [1.86, 2.428, 41.353]], "species": ["S", "S", "S", "S", "S", "La", "La", "La", "La", "La", "S", "S", "S", "S", "Te", "La", "La", "La", "La", "Te", "Te", "Te", "Te", "Cd", "Cd", "Cd", "Cd", "Te", "Te", "Te", "Te", "Cd", "Cd", "Cd", "Cd", "Te", "Te", "Te", "Te", "Cd", "Cd", "Cd", "Cd", "Te", "Te", "Te", "Te", "Cd", "Cd", "Cd", "Cd", "Te", "Te", "Te", "Te", "Cd", "Cd", "Cd", "Cd", "Te", "Te", "Te", "Te", "Cd", "Cd", "Cd", "Cd", "Te", "Te", "Te", "Te", "Cd", "Cd", "Cd", "Cd", "Te", "Te", "Te", "Te", "La", "La", "La", "La", "S", "S", "S", "Te", "S", "S", "La", "La", "La", "La", "S", "S", "S", "S", "S", "La", "La", "La", "La", "La", "S", "S", "S", "S", "S"], "cartesian_positions_angstrom": [[5.06, 2.83, -17.681], [8.745, 4.712, -17.591], [1.333, 1.011, -17.564], [3.151, 6.578, -17.68], [6.888, 8.392, -17.575], [4.109, 0.067, -17.73], [2.256, 3.777, -17.621], [0.393, 7.514, -17.625], [5.936, 5.623, -17.537], [7.83, 1.905, -17.578], [2.718, 3.641, -14.884], [5.497, 5.723, -14.725], [7.801, 1.689, -14.73], [0.503, 7.823, -14.756], [4.197, 0.09, -14.526], [7.066, 8.014, -13.962], [2.787, 6.38, -13.858], [1.291, 1.378, -13.933], [5.521, 3.024, -13.578], [7.122, 5.104, -11.616], [2.521, 4.16, -11.489], [2.116, 8.791, -11.432], [6.755, 0.549, -11.389], [0.083, 4.604, -9.922], [4.843, 4.708, -9.862], [4.437, 0.024, -9.833], [9.109, 9.248, -9.797], [0.003, 2.322, -8.21], [4.616, 6.985, -8.191], [9.239, 6.904, -8.201], [4.637, 2.367, -8.201], [6.955, 2.314, -6.572], [6.936, 6.953, -6.556], [2.324, 2.331, -6.567], [2.283, 6.958, -6.569], [6.959, 4.639, -4.92], [6.959, 9.278, -4.92], [2.32, 4.639, -4.92], [2.32, 9.278, -4.92], [0.0, 0.0, -3.28], [0.0, 4.639, -3.28], [4.639, 0.0, -3.28], [4.639, 4.639, -3.28], [0.0, 2.32, -1.64], [0.0, 6.959, -1.64], [4.639, 2.32, -1.64], [4.639, 6.959, -1.64], [2.32, 6.959, 0.0], [2.32, 2.32, 0.0], [6.959, 6.959, 0.0], [6.959, 2.32, 0.0], [2.32, 9.278, 1.64], [2.32, 4.639, 1.64], [6.959, 9.278, 1.64], [6.959, 4.639, 1.64], [4.639, 4.639, 3.28], [4.639, 0.0, 3.28], [9.278, 4.639, 3.28], [9.278, 0.0, 3.28], [4.639, 6.959, 4.92], [4.639, 2.32, 4.92], [9.278, 6.959, 4.92], [9.278, 2.32, 4.92], [6.961, 2.268, 6.568], [6.961, 7.005, 6.555], [2.319, 2.264, 6.556], [2.318, 7.009, 6.544], [2.269, 4.644, 8.111], [6.961, 4.646, 8.143], [2.329, 9.266, 8.256], [6.976, 9.264, 8.273], [4.597, 4.67, 9.672], [9.264, 4.733, 9.769], [4.646, 9.145, 9.911], [0.025, 9.208, 9.936], [4.636, 2.401, 11.438], [0.021, 2.42, 11.511], [4.632, 6.76, 11.598], [0.09, 6.891, 11.65], [2.381, 4.234, 13.293], [6.997, 4.504, 13.308], [4.571, 0.04, 13.755], [9.208, 0.07, 13.891], [6.909, 1.722, 14.519], [2.257, 1.66, 14.661], [0.108, 4.59, 14.806], [6.868, 7.394, 14.95], [4.688, 4.303, 14.964], [2.582, 7.746, 15.019], [4.351, 6.358, 16.868], [5.951, 2.497, 17.06], [2.137, 0.505, 17.299], [0.411, 4.481, 17.52], [8.8, 1.723, 17.833], [4.862, 9.178, 17.783], [3.139, 3.379, 17.902], [6.854, 5.05, 17.915], [1.664, 7.001, 18.062], [5.034, 8.999, 20.638], [1.328, 7.141, 20.791], [6.893, 5.274, 20.696], [3.196, 3.425, 20.738], [8.737, 1.551, 20.696], [0.397, 4.347, 20.713], [5.968, 2.479, 20.627], [2.245, 0.645, 20.669], [7.804, 8.06, 20.859], [4.148, 6.211, 20.74]]}}], "notes_on_the_results": {"notes": ["in cell 1 the two interfaces together are rich in the semiconductor's anions, as the search could choose among a face's endings and add atoms; a real contact with fewer to draw on could have another barrier", "the chemical potentials given are in the middle of the range that the two crystals allow; the search could add or remove atoms at those, as if from a reservoir, and the interface energy includes what that gained; had the two crystals been their only source, with pure elements left over, the same cells would give about 0.7 J/m², or less if those elements reacted in turn", "at electron barriers under 0.12 eV the Fermi level is inside r²SCAN's own conduction band, whose electrons may hold the barrier up", "in its cell the two crystals have mixed, so the interface isn't abrupt: the barrier there is that of the mixed layer found, and not of the contact's own crystal and face, and the interface energy includes the heat of that reaction, as far as this thin cell and short search let it go", "the calculated gap is 0.2 to 0.4 eV narrower than the measured one"]}, "run_times": ["structure search with the learned potential PET-MAD (108 atoms): 559 s on 16 vCPUs (AMD EPYC).", "r²SCAN relaxation in our DFT code (108 atoms): 234 s on 16 vCPUs (AMD EPYC).", "r²SCAN single point in our DFT code (108 atoms): 2,213 s on 16 vCPUs (Intel Xeon)."]}